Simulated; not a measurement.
{"formula": "FeVO4·H2O", "space_group": "P-1", "property": "lattice thermal conductivity", "of": {"temperature_K": 300}, "method": {"name": "the phonons' Boltzmann equation with three-phonon, four-phonon and isotope scattering but none by spins, and wave-like tunnelling between branches, on forces from r²SCAN+U", "program": "The DFT code, phono3py 4.13 and FourPhonon 1.3, with our own scripts for the force constants", "known_error": "In our tests near 300 K, some in PBEsol, crystals that were too anharmonic for this method or had imaginary modes came out at 0.3 to 4 times the measured value."}, "notes": ["The forces are those of the antiferromagnetic state that was calculated, at 0 K. Heat that the spins carry is left out, and so is their scattering of phonons. That scattering would lower the lattice's part, above all where the spins are disordered. In our test at 300 K, MnF₂, MnO and MnTe, and NiO and Fe₂O₃ with a U, came out at 0.7 to 1.4 times their measured conductivities, but Cr₂O₃ at 3.4 times.", "An element's sites are numbered in the order in which the structure lists them.", "Wavevectors q are in the reciprocal axes of the conventional cell.", "The remaining notes are on the crystal's structure and ground state.", "In our tests on oxides, the gap in r²SCAN with a U missed measured ones by 0.5 eV on average, and was about as often too wide as too narrow.", "r²SCAN+U can choose the wrong magnetic order, or give one to a crystal that really has none."], "caution": "Some of these results are doubtful; see the notes after them.", "structure": {"cell": {"a": 5.478, "b": 5.654, "c": 6.654, "alpha": 100.65, "beta": 95.08, "gamma": 107.22}, "sites": [["Fe", "2i", 0.1354, 0.2206, 0.2006], ["V", "2i", 0.2407, 0.3772, 0.7454], ["O", "2i", 0.1192, 0.2631, 0.4956], ["O", "2i", 0.1237, 0.1365, 0.8811], ["O", "2i", 0.1456, 0.6334, 0.8353], ["O", "2i", 0.4095, 0.0344, 0.237], ["O", "2i", 0.4276, 0.5294, 0.2221], ["H", "2i", 0.3709, 0.8507, 0.2063], ["H", "2i", 0.4206, 0.8892, 0.8003]], "relaxed_in": "r²SCAN+U (U = 2.5 eV on Fe and 1 eV on V)", "starting_structure": "a measured one from the Crystallography Open Database"}, "values": {"conductivity_W_per_m_K": null}, "ground_state": {"method": "r²SCAN+U", "program": "dft", "energy_above_hull_meV_per_atom": 0, "magnetic_order": "antiferromagnetic"}, "notes_on_the_results": {"notes": ["The conductivity isn't settled, since the calculation gives its phonons a mean width of 35.2% of their frequencies, counting none as over 100%, which is too wide for the method, whose limit is 8%. That width may be the method's error, since the crystal has stiff bonds, with phonons up to 3589 cm⁻¹, and where such bonds swing, as in a molecular ion, this method can overstate four-phonon scattering. Without four-phonon scattering, whose calculated rates are unsure once they are so high, the mean width would be 4.4%. The fitted force constants give no imaginary phonon.", "The solution itself came to 2.05 W/(m K), as a mean over directions. That and the figures below may be far off, and count as no values. In our tests, crystals that were too anharmonic mostly came out at 0.4 to 0.9 times their measured conductivities, but CuI at 4 times. The force constants were fitted to the forces in 70 randomly displaced supercells, with Born charges found by perturbation theory with PBEsol+U, on the crystal as relaxed in that, with a U of 3.5 eV on Fe and 2.4 eV on V.", "By direction, the solution came to 2.04 W/(m K) along a, 2.16 along b and 1.81 along c, and its principal values are 1.57, 2.06 and 2.53. The lowest lies 39° from the normal to a and b.", "The heat capacity is 2.54 MJ/(m³ K). In displacements as large as classical thermal motion's, the cubic forces are 16% of the harmonic ones. The strongest bonds set that figure, which says little of a loosely held atom. Over all the modes, most of which carry little heat, the phonons' widths are on average 35.2% of their frequencies, and would be 4.4% without four-phonon scattering. Four-phonon collisions make 56% of the scattering of those that carry the heat.", "Half of the heat is carried by phonons below 56 cm⁻¹, and nine tenths below 162, in a spectrum that reaches 3589 and whose widest gap runs from 1623 to 3450. Half is carried by free paths of over 12 nm, in modes that hold 0.46% of the heat capacity. Half is carried by phonons that are faster than 3.3 km/s, and half by those that live longer than 3.1 ps. These medians follow whichever modes still carry the heat, so more scattering can raise them.", "By frequency, in steps of 25 cm⁻¹ from zero, the shares of the heat are 11, 32, 25, 12, 5, 4, 4, 2, 1 and 1%, with 5% above 250. By branch, counted from the lowest at each wavevector, the first 6 carry 32, 33, 16, 2, 1 and 2%, and the other 48 together 13%.", "These are the 8 modes with the largest shares of the heat on this mesh of 441 wavevectors, each with its number of equivalent wavevectors, its frequency, speed and lifetime, and their joint share: branch 2 at q = (0, 0, 1/7), ×2, 23 cm⁻¹, 3.3 km/s, 33 ps, 4.9%; branch 3 at q = (1/9, 0, 0), ×2, 43 cm⁻¹, 6.0 km/s, 8.3 ps, 3.9%; branch 1 at q = (1/9, 0, −1/7), ×2, 35 cm⁻¹, 3.9 km/s, 19 ps, 3.8%; branch 1 at q = (0, 0, 1/7), ×2, 19 cm⁻¹, 2.7 km/s, 30 ps, 3.1%; branch 2 at q = (0, 1/7, 0), ×2, 35 cm⁻¹, 3.8 km/s, 12 ps, 2.8%; branch 2 at q = (1/9, 0, −1/7), ×2, 40 cm⁻¹, 4.1 km/s, 12 ps, 2.7%; branch 1 at q = (1/9, 0, 0), ×2, 21 cm⁻¹, 2.9 km/s, 23 ps, 2.5%; branch 1 at q = (0, 1/7, 0), ×2, 27 cm⁻¹, 3.2 km/s, 14 ps, 2.4%. The modes nearest Γ also stand for the longer waves that the mesh misses, so their shares, and those of the lowest frequencies, depend on the mesh. The four-phonon rates are sampled at random, so the lifetime and share of a mode that is scattered mostly that way can be far off.", "It would be 110% higher without four-phonon scattering, the same with one isotope of each element, and the same by relaxation times. Tunnelling between modes gives 41% of it, or 0.85 W/(m K), which is left out of the shares of the heat above. Our own correction for the longest sound waves, which phono3py's mesh samples poorly, gives 10% of the conductivity. In grains of 100 nm, whose walls scatter every phonon, it is 1.82 W/(m K), or 89% as much. That includes 0.85 W/(m K) of tunnelling, which was calculated again with the walls' scattering added to the modes' widths. Of the heat in those grains, tunnelling aside, half is carried below 65 cm⁻¹ and nine tenths below 174, and the lowest three branches carry 77%. With tunnelling, the conductivity within such a grain is 1.80 W/(m K) along a, 1.97 along b and 1.56 along c. Tunnelling isn't calculated again for the mean values without four-phonon scattering and with one isotope of each element, but is held at 0.85 W/(m K).", "By the fitted force constants, the lowest optical mode at Γ is 100 cm⁻¹, with 68% of its kinetic energy on O (28% on O4 and 16% on O1) and 26% on Fe; and the lowest mode of the waves that double the cell, at q = (0, 0, 1/2), is 61 cm⁻¹, with 44% of its kinetic energy on O (13% on O4), 32% on Fe and 22% on V. A mode can be low because its atoms are heavy, so these shares needn't show which atom is held most loosely.", "At 300 K its phonons are strongly damped. Heat then also shifts their frequencies, which is left out, and can change the value by a third or more. The widths and the four-phonon share may be too high, and the conductivity too low, since the crystal has stiff bonds, with phonons up to 3589 cm⁻¹, and where such bonds swing, as in a molecular ion, this method can overstate four-phonon scattering. Hydrogen's zero-point motion is large, and its effect on the force constants is left out. In our test, r²SCAN gave LiH 1.5 times its measured conductivity, and NaH 3 times a pressed pellet's.", "A separate calculation of its harmonic spectrum, by frozen waves, found no imaginary mode at its own wavevectors."]}, "run_times": {"this_property": ["Drawing of randomly displaced supercells: 4 s on 4 vCPUs (AMD EPYC).", "r²SCAN+U single point, 74 runs (spin-polarised): from 15 s (108 atoms, 2 k-points) to 95 s (180 atoms, 6 k-points) on 16 vCPUs (AMD EPYC), summing to 51 min.", "PBEsol+U single point, 2 runs (36 atoms, spin-polarised): 10 s (32 k-points) and 30 s (120 k-points) on 16 vCPUs (AMD EPYC).", "PBEsol+U relaxation (36 atoms, 32 k-points, spin-polarised, 7 steps): 31 s on 16 vCPUs (AMD EPYC).", "PBEsol+U single point with band energies, 2 runs (36 atoms, 120 k-points, spin-polarised): 37 s (bands at 53 k-points) and 43 s (bands at 108 k-points) on 16 vCPUs (AMD EPYC).", "PBEsol+U DFPT permittivity and Born charges with their ground state (36 atoms, 40 k-points, further k-points of its own for the field's response, spin-polarised): 67 s on 16 vCPUs (AMD EPYC).", "phono3py and FourPhonon, phonon Boltzmann transport with three-phonon scattering and randomly sampled four-phonon processes, after a fit of force constants to given forces (18 atoms, 441 three-phonon q-points): 12 min on 16 vCPUs (AMD EPYC).", "Together these used 18 vCPU-hours."]}}